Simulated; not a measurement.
{"series": "Core levels after a step on amorphous InGaZnO₄ with 6.9 OH per nm²: first HfL₄ binds at O–H and loses L as HL; and in this step the grafted group loses L as HL to another O–H", "what_changes": "the ligand L", "about": "These values are gathered from the members' own records, and the series may have further members that aren't given here. A pair of members is compared in the methods that have both. The methods disagree on it if two put it in opposite orders, each by more than any stated margin, and it's otherwise too close to tell if one is within that margin. Signs are counted likewise. A percentage is null where the mean size is within the margin. Agreement between methods doesn't show that they're right.", "quantities": [{"quantity": "Hf 4f7/2 binding energy from the clean face's vacuum level, in eV", "methods_and_checks": ["Plane-wave PAW DFT in VASP 6.6.1, as the difference of total energies with and without a core hole, corrected on a surface for the hole's periodic images. Each functional takes the same structure, which r²SCAN+rVV10 in our DFT code relaxed, mostly from a learned potential's proposal. Each element's binding energies are tied to one measured line, so the functionals' agreement on their size shows little, and it's their changes between members that test them. The runs have a frozen core, and on our test molecules r²SCAN's 2p shifts of Al, Si, P and S were on average 6 to 7% larger than all-electron PySCF's, by up to 0.6 eV, and some metals' were off by as large a share or more. A small shift whose initial- and final-state parts nearly cancel can be off by a larger one. A member with unlike atoms of an element gives the sort that its note names. Unless the quantity names an element, that atom can be of another element from one member to the next, as the one that binds comes first. Outside metals each face has its own zero, its vacuum level, so a change of binding energy between faces includes that of their potentials, and spectra wouldn't show it as it stands. Members can differ in their site and coverage, and their own records have the known errors."], "members": [{"member": "Cl", "note": "4f7/2 of Hf in Cl2Hf, bonded to 2 Cl, and to 2 O of the surface; its sort is unchecked against measurements", "r²SCAN": 20.88, "HSE06": 20.91, "PBEsol": 20.53}, {"member": "NEtMe", "note": "4f7/2 of Hf in C6H16HfN2, bonded to 2 N, and to 3 O of the surface; its own record has a doubt; its sort is unchecked against measurements", "r²SCAN": 20.68, "HSE06": 20.71, "PBEsol": 20.31}, {"member": "NMe₂", "note": "4f7/2 of Hf in C4H12HfN2, bonded to 2 N, and to 3 O of the surface; its own record has a doubt; its sort is unchecked against measurements", "r²SCAN": 20.09, "HSE06": 20.11, "PBEsol": 19.76}], "agreement": {"margin": 0.1, "all methods": {"on_each_member's_sign": {"agree": 3, "disagree": 0}, "on_each_pair's_order": {"agree": 3, "disagree": 0}}, "HSE06 against r²SCAN": {"on_each_member's_sign": {"agree": 3, "disagree": 0}, "on_each_pair's_order": {"agree": 3, "disagree": 0}, "mean_difference": 0.0267, "mean_absolute_difference_as_percent_of_the_mean_size": 0.1, "mean_absolute_difference_in_changes_between_members_as_percent_of_their_mean_size": 1.3}, "PBEsol against r²SCAN": {"on_each_member's_sign": {"agree": 3, "disagree": 0}, "on_each_pair's_order": {"agree": 3, "disagree": 0}, "mean_difference": -0.35, "mean_absolute_difference_as_percent_of_the_mean_size": 1.7, "mean_absolute_difference_in_changes_between_members_as_percent_of_their_mean_size": 5.1}}}, {"quantity": "shift from the substrate's own line, of a surface atom that the species has changed, in eV", "methods_and_checks": ["Plane-wave PAW DFT in VASP 6.6.1, as the difference of total energies with and without a core hole, corrected on a surface for the hole's periodic images. Each functional takes the same structure, which r²SCAN+rVV10 in our DFT code relaxed, mostly from a learned potential's proposal. Each element's binding energies are tied to one measured line, so the functionals' agreement on their size shows little, and it's their changes between members that test them. The runs have a frozen core, and on our test molecules r²SCAN's 2p shifts of Al, Si, P and S were on average 6 to 7% larger than all-electron PySCF's, by up to 0.6 eV, and some metals' were off by as large a share or more. A small shift whose initial- and final-state parts nearly cancel can be off by a larger one. A member with unlike atoms of an element gives the sort that its note names. Unless the quantity names an element, that atom can be of another element from one member to the next, as the one that binds comes first. Outside metals each face has its own zero, its vacuum level, so a change of binding energy between faces includes that of their potentials, and spectra wouldn't show it as it stands. Members can differ in their site and coverage, and their own records have the known errors."], "members": [{"member": "Cl", "note": "1s of surface O bonded to In, and to Hf of the species; its sort is unchecked against measurements", "r²SCAN": 0.06, "HSE06": 0.08, "PBEsol": 0.06}, {"member": "NEtMe", "note": "1s of surface O bonded to Ga, and to Hf of the species; its own record has a doubt; its sort is unchecked against measurements", "r²SCAN": -0.09, "HSE06": -0.09, "PBEsol": -0.07}, {"member": "NMe₂", "note": "1s of surface O bonded to Ga, and to Hf of the species; its own record has a doubt; its sort is unchecked against measurements", "r²SCAN": -0.21, "HSE06": -0.2, "PBEsol": -0.21}], "agreement": {"margin": 0.1, "all methods": {"on_each_member's_sign": {"agree": 1, "disagree": 0, "too_close_to_tell": 2}, "on_each_pair's_order": {"agree": 3, "disagree": 0}}, "HSE06 against r²SCAN": {"on_each_member's_sign": {"agree": 1, "disagree": 0, "too_close_to_tell": 2}, "on_each_pair's_order": {"agree": 3, "disagree": 0}, "mean_difference": 0.01, "mean_absolute_difference_as_percent_of_the_mean_size": 8.3, "mean_absolute_difference_in_changes_between_members_as_percent_of_their_mean_size": 7.4}, "PBEsol against r²SCAN": {"on_each_member's_sign": {"agree": 1, "disagree": 0, "too_close_to_tell": 2}, "on_each_pair's_order": {"agree": 3, "disagree": 0}, "mean_difference": 0.00667, "mean_absolute_difference_as_percent_of_the_mean_size": 5.6, "mean_absolute_difference_in_changes_between_members_as_percent_of_their_mean_size": 7.4}}}, {"quantity": "N 1s binding energy from the clean face's vacuum level, in eV", "methods_and_checks": ["Plane-wave PAW DFT in VASP 6.6.1, as the difference of total energies with and without a core hole, corrected on a surface for the hole's periodic images. Each functional takes the same structure, which r²SCAN+rVV10 in our DFT code relaxed, mostly from a learned potential's proposal. Each element's binding energies are tied to one measured line, so the functionals' agreement on their size shows little, and it's their changes between members that test them. The runs have a frozen core, and on our test molecules r²SCAN's 2p shifts of Al, Si, P and S were on average 6 to 7% larger than all-electron PySCF's, by up to 0.6 eV, and some metals' were off by as large a share or more. A small shift whose initial- and final-state parts nearly cancel can be off by a larger one. A member with unlike atoms of an element gives the sort that its note names. Unless the quantity names an element, that atom can be of another element from one member to the next, as the one that binds comes first. Outside metals each face has its own zero, its vacuum level, so a change of binding energy between faces includes that of their potentials, and spectra wouldn't show it as it stands. Members can differ in their site and coverage, and their own records have the known errors."], "members": [{"member": "NEtMe", "note": "1s of N in C6H16HfN2, bonded to 2 C and Hf, and to Ga of the surface; its own record has a doubt; its sort is unchecked against measurements", "r²SCAN": 403.81, "HSE06": 403.98, "PBEsol": 403.89}, {"member": "NMe₂", "note": "1s of N in C4H12HfN2, bonded to 2 C and Hf, and to Ga of the surface; its own record has a doubt; its sort is unchecked against measurements", "r²SCAN": 403.15, "HSE06": 403.27, "PBEsol": 403.27}], "agreement": {"margin": 0.1, "all methods": {"on_each_member's_sign": {"agree": 2, "disagree": 0}, "on_each_pair's_order": {"agree": 1, "disagree": 0}}, "HSE06 against r²SCAN": {"on_each_member's_sign": {"agree": 2, "disagree": 0}, "on_each_pair's_order": {"agree": 1, "disagree": 0}, "mean_difference": 0.145, "mean_absolute_difference_as_percent_of_the_mean_size": 0.0, "mean_absolute_difference_in_changes_between_members_as_percent_of_their_mean_size": 7.6}, "PBEsol against r²SCAN": {"on_each_member's_sign": {"agree": 2, "disagree": 0}, "on_each_pair's_order": {"agree": 1, "disagree": 0}, "mean_difference": 0.1, "mean_absolute_difference_as_percent_of_the_mean_size": 0.0, "mean_absolute_difference_in_changes_between_members_as_percent_of_their_mean_size": 6.1}}}, {"quantity": "C 1s binding energy from the clean face's vacuum level, in eV", "methods_and_checks": ["Plane-wave PAW DFT in VASP 6.6.1, as the difference of total energies with and without a core hole, corrected on a surface for the hole's periodic images. Each functional takes the same structure, which r²SCAN+rVV10 in our DFT code relaxed, mostly from a learned potential's proposal. Each element's binding energies are tied to one measured line, so the functionals' agreement on their size shows little, and it's their changes between members that test them. The runs have a frozen core, and on our test molecules r²SCAN's 2p shifts of Al, Si, P and S were on average 6 to 7% larger than all-electron PySCF's, by up to 0.6 eV, and some metals' were off by as large a share or more. A small shift whose initial- and final-state parts nearly cancel can be off by a larger one. A member with unlike atoms of an element gives the sort that its note names. Unless the quantity names an element, that atom can be of another element from one member to the next, as the one that binds comes first. Outside metals each face has its own zero, its vacuum level, so a change of binding energy between faces includes that of their potentials, and spectra wouldn't show it as it stands. Members can differ in their site and coverage, and their own records have the known errors."], "members": [{"member": "NEtMe", "note": "1s of C in C6H16HfN2, bonded to 2 H, N and C; its own record has a doubt; its sort is unchecked against measurements", "r²SCAN": 290.6, "HSE06": 290.7, "PBEsol": 290.5}, {"member": "NMe₂", "note": "1s of C in C4H12HfN2, bonded to 3 H and N; its own record has a doubt; its sort is unchecked against measurements", "r²SCAN": 290.06, "HSE06": 290.11, "PBEsol": 289.99}], "agreement": {"margin": 0.1, "all methods": {"on_each_member's_sign": {"agree": 2, "disagree": 0}, "on_each_pair's_order": {"agree": 1, "disagree": 0}}, "HSE06 against r²SCAN": {"on_each_member's_sign": {"agree": 2, "disagree": 0}, "on_each_pair's_order": {"agree": 1, "disagree": 0}, "mean_difference": 0.075, "mean_absolute_difference_as_percent_of_the_mean_size": 0.0, "mean_absolute_difference_in_changes_between_members_as_percent_of_their_mean_size": 9.3}, "PBEsol against r²SCAN": {"on_each_member's_sign": {"agree": 2, "disagree": 0}, "on_each_pair's_order": {"agree": 1, "disagree": 0}, "mean_difference": -0.085, "mean_absolute_difference_as_percent_of_the_mean_size": 0.0, "mean_absolute_difference_in_changes_between_members_as_percent_of_their_mean_size": 5.6}}}]}